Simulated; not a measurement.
{"conductor": "TaC (rock salt)", "boundary": "Σ9 (221)[1-10] symmetric tilt boundary", "disorientation_deg": 38.9, "series": ["The resistance of grain boundaries in TaC (rock salt): symmetric tilt about [1-10]", "The resistance of grain boundaries in TaC (rock salt): the misorientation of the (114) twin, on other planes through [1-10]", "The resistance of the Σ9 (221)[1-10] symmetric tilt boundary in cubic conductors"], "method": "Landauer transmission at zero bias between two semi-infinite perfect crystals, from plane-wave PAW DFT in our DFT code, in r²SCAN, PBEsol, LAK (the meta-GGA of Lebeda, Aschebrock and Kümmel) and PBEsol+SOC (with spin–orbit coupling), all on one structure. The junction's potential comes from a slab of 130 atoms, with about 15 Å or more of each crystal, k-points that span 57 Å or more, Fermi–Dirac occupations at 300 K and no search for lower electronic states. Each crystal's potential comes from a bulk run of its own. The plane waves fade out smoothly around 390 eV in r²SCAN, 390 eV in PBEsol, 570 eV in LAK and 390 eV in PBEsol+SOC. The conductance per area, G, is averaged over the electrons' energies at 300 K, with the atoms at rest, and is summed over 379 inequivalent k-points in r²SCAN, which the program refined. With G₁ and G₂ the perfect crystals' ballistic conductances, the specific resistance is 1/G − (1/G₁ + 1/G₂)/2, a formula that takes the arriving electrons' directions to be randomised. 1 fΩ m² is 10⁻¹⁵ Ω m². In r²SCAN, PBEsol, LAK and PBEsol+SOC we left out the program's second self-consistent run, at 300 K and on refined k-points.", "structure_found_by": "The clean boundary is flat, ordered and at 0 K. 410 trials on interatomic potentials, ranked by the learned potential PET-MAD, proposed its forms, at the crystal's own composition. r²SCAN relaxed the best in a periodic bicrystal, whose boundaries are about 12 Å apart, and this is the lowest that ended soundly, or the simplest that ties with it. It was then set between two perfect crystals at r²SCAN's lattice, which were held at the offset of that bicrystal's grains, and r²SCAN relaxed the 19 Å between them again, in a slab with about 7 Å or more of each.", "tests": "On 15 ordered grain boundaries in 11 conductors, 25 Å of each crystal in the slab changed the resistance by at most 0.5%. Relaxing a region about 10 Å thicker around each of those boundaries changed its resistance by at most 2%. As a second code, SIESTA with TBtrans repeated 200 of our smaller ordered boundaries in PBEsol, on the same structures and by the same formula. Of those, 95 had a guest, and 183 were drawn at random. It gave no result on 2 more. Our DFT code's whole resistance differed from SIESTA's by a median 1.3%, and by at most 20%.", "lab_check": "We found no usable measurement of the resistance of a boundary or fault in such a compound. On elemental metals' clean boundaries this method missed its lab check, as in earlier studies, since real polycrystals resisted up to several times as much.", "doubts": ["Some of these results are doubtful; see the notes after them."], "results": {"r²SCAN": {"specific_resistance_fOhm_m2": 1.35, "conductance_per_fOhm_m2": 0.4455, "perfect_crystal's_ballistic_conductance_per_fOhm_m2": 1.12, "percent_of_channels_reflected": 60.2, "program's_estimate_of_the_k_sum's_error_in_the_conductance_percent": 0.7}, "PBEsol": {"specific_resistance_fOhm_m2": 1.33, "conductance_per_fOhm_m2": 0.4495, "perfect_crystal's_ballistic_conductance_per_fOhm_m2": 1.12, "percent_of_channels_reflected": 59.8, "program's_estimate_of_the_k_sum's_error_in_the_conductance_percent": 0.7}, "LAK": {"specific_resistance_fOhm_m2": 1.35, "conductance_per_fOhm_m2": 0.4468, "perfect_crystal's_ballistic_conductance_per_fOhm_m2": 1.13, "percent_of_channels_reflected": 60.3, "program's_estimate_of_the_k_sum's_error_in_the_conductance_percent": 0.7}, "PBEsol+SOC": {"specific_resistance_fOhm_m2": 1.34, "conductance_per_fOhm_m2": 0.4467, "perfect_crystal's_ballistic_conductance_per_fOhm_m2": 1.12, "percent_of_channels_reflected": 60.0, "program's_estimate_of_the_k_sum's_error_in_the_conductance_percent": 0.8}}, "range_across_methods_as_percent_of_their_mean": 1.6, "resistivity_that_one_such_boundary_across_a_line_every_10_nm_would_add_uOhm_cm": {"r²SCAN": 13.5, "PBEsol": 13.3, "LAK": 13.5, "PBEsol+SOC": 13.4}, "copper_calculated_likewise": {"boundary": "Σ5 (210)[001] symmetric tilt boundary", "specific_resistance_fOhm_m2": {"r²SCAN": 0.142, "PBEsol": 0.14, "LAK": 0.146}, "this_boundary's_over_that": {"r²SCAN": 9.5, "PBEsol": 9.5, "LAK": 9.2}}, "the_boundary": {"about": "In r²SCAN, for the clean boundary in the periodic bicrystal. A bond joins unlike atoms within 2.79 Å. An atom is disturbed if its neighbours lie, as a root mean square, over a tenth of the shortest bond from their places in either grain.", "lattice_constants_A": [4.462, 4.462, 4.462], "energy_J_m2": 2.394, "excess_volume_A3_per_A2": 0.29, "repeat's_area_A2": 29.9, "the_boundary's_plane_is": "a mirror", "disturbed_atoms_per_nm2": 46.9, "net_bonds_missing_per_nm2": 13.4, "shortest_distances_A": {"bicrystal": {"C–C": 1.44, "C–Ta": 2.08, "Ta–Ta": 2.58}, "bulk": {"C–C": 3.16, "C–Ta": 2.23, "Ta–Ta": 3.16}}}, "its_electrons": {"method": "r²SCAN", "percent_reflected_at_0.15_eV_below_the_Fermi_level_at_it_and_0.15_eV_above": [61, 60, 60], "least_and_most_Bader_charge_e": {"between_the_crystals": {"C": [-2.02, -1.21], "Ta": [1.35, 2.03]}, "in_the_lower_crystal": {"C": -2.01, "Ta": 2.01}}}, "structure": {"repeat_in_the_plane_A": [[3.155, 0.0, 0.0], [0.0, 9.4651, 0.0]], "lower_crystal": {"fills_the_heights_below_A": 2.747, "vectors_A": [[-3.155, 0.0, 0.0], [0.0, -9.4651, 0.0], [1.5775, 2.6292, 0.7436]], "atoms_A": [["Ta", 0.0, 5.784, 2.375], ["C", 0.0, 4.733, 6.094]]}, "atoms_between_A": [["C", 0.0, 3.68, 3.118], ["Ta", 1.578, 8.415, 3.132], ["C", 1.578, 6.303, 3.85], ["Ta", 0.0, 1.582, 3.851], ["C", 0.0, 8.937, 4.599], ["Ta", 1.578, 4.204, 4.595], ["C", 1.578, 2.115, 5.366], ["Ta", 0.0, 6.809, 5.321], ["C", 0.0, 4.731, 6.114], ["Ta", 1.578, 0.004, 6.06], ["C", 1.578, 7.339, 6.796], ["Ta", 0.0, 2.657, 6.865], ["C", 0.0, 0.532, 7.539], ["Ta", 1.578, 5.245, 7.639], ["Ta", 0.0, 7.846, 8.266], ["C", 1.578, 3.184, 8.39], ["Ta", 1.578, 1.109, 9.032], ["C", 0.0, 5.775, 9.125], ["C", 1.578, 8.37, 9.675], ["Ta", 0.0, 3.668, 9.892], ["C", 0.0, 1.596, 10.602], ["Ta", 1.578, 6.343, 10.628], ["Ta", 0.0, 8.952, 10.902], ["C", 1.578, 4.185, 11.462], ["C", 0.0, 7.025, 12.187], ["Ta", 1.578, 2.059, 12.187], ["C", 1.578, 4.185, 12.913], ["Ta", 0.0, 8.952, 13.473], ["Ta", 1.578, 6.343, 13.746], ["C", 0.0, 1.596, 13.773], ["Ta", 0.0, 3.668, 14.483], ["C", 1.578, 8.37, 14.7], ["C", 0.0, 5.775, 15.25], ["Ta", 1.578, 1.109, 15.343], ["C", 1.578, 3.184, 15.985], ["Ta", 0.0, 7.846, 16.109], ["Ta", 1.578, 5.245, 16.736], ["C", 0.0, 0.532, 16.835], ["Ta", 0.0, 2.657, 17.51], ["C", 1.578, 7.339, 17.579], ["C", 0.0, 4.731, 18.261], ["Ta", 1.578, 0.004, 18.314], ["C", 1.578, 2.115, 19.009], ["Ta", 0.0, 6.809, 19.053], ["C", 0.0, 8.937, 19.776], ["Ta", 1.578, 4.204, 19.779], ["C", 1.578, 6.303, 20.525], ["Ta", 0.0, 1.582, 20.524], ["C", 0.0, 3.68, 21.257], ["Ta", 1.578, 8.415, 21.242]], "upper_crystal": {"fills_the_heights_above_A": 21.627, "vectors_A": [[3.155, 0.0, 0.0], [0.0, 9.4651, 0.0], [-1.5775, -2.6292, 0.7436]], "atoms_A": [["Ta", 0.0, 3.681, 14.563], ["C", 0.0, 4.733, 18.281]]}}, "notes_on_the_results": {"doubts": ["In the transmission's longer slab r²SCAN leaves a force of 0.20 eV/Å on a relaxed atom."]}, "run_times": ["r²SCAN relaxation between two leads, in our DFT code (86 atoms): 179 s on 32 vCPUs (AMD EPYC 9755).", "r²SCAN transmission in our DFT code (130 atoms): 54 s on one H100.", "PBEsol transmission in our DFT code (130 atoms): 70 s on one H100.", "LAK transmission in our DFT code (130 atoms): 69 s on one H100.", "PBEsol+SOC transmission in our DFT code (130 atoms): 217 s on one H100."]}